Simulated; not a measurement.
{"subject": "Diffusion of one W adatom on Cu(100) with W in a quarter of its top layer", "series": ["Adatoms on Cu(100) with W in a quarter of its top layer, in which the adatom changes", "W adatoms on Cu(100), with a solute in a quarter of its top layer, in which the solute changes"], "substrate": "The cell has Cu₇₆W₄ and one adatom, in 10.08 × 10.08 Å at 90°, and is 22.6 Å high. It was cut from the fcc crystal (a = 3.564 Å in PBEsol), with close-packed rows along x, and its lowest 32 atoms are held. The added element's arrangement is a chosen model, p(2×2), and wasn't compared with others, such as mixed, clustered or misfitted ones. In PBEsol the slab's moments of over 0.3 μB are of both signs. The clean slab was relaxed in each semilocal method, also from one random shake, which found nothing lower by over 0.02 eV. The lowest site's slab was also relaxed without its adatom. It ended under that clean slab, by 0.51 eV in PBEsol (with atoms moved by up to 1.3 Å), 0.38 eV in r²SCAN+rVV10 (with atoms moved by up to 1.3 Å) and 0.48 eV in RPBE (with atoms moved by up to 1.4 Å). So there adsorption energies count from that reconstructed layer, which this cell's size may select, and whose arrangement the site may or may not share. The clean surface's other values, the changes from it and the names of places are of the first structure. No other reconstruction was tried, whatever the real face does.", "method": {"PBEsol": "Plane-wave PAW in the DFT code, with a cutoff of 420 eV (the middle of a smooth one), 3 × 3 k-points centred on Γ, Gaussian smearing of 0.15 eV extrapolated to zero, and a dipole correction. Spin is collinear, with a free moment. Each site and saddle is converged to 0.03 eV/Å on DFT's own forces, and each saddle's DFT curvature along its path is negative or nearly zero, unless a doubt says otherwise. Forces had an SCF tolerance of 1e-6 eV an atom, which is looser than the default. Each energy had the default, and the program's search for lower electronic states. In a magnetic slab that search keeps the order of the slab's moments.", "r²SCAN+rVV10": "Converged in the same way at its own lattice constant (-0.1%), with a cutoff of 450 eV. Its points began at PBEsol's, and it had no search of its own for other sites or paths.", "RPBE": "Converged in the same way at its own lattice constant (+3.1%), with a cutoff of 420 eV. Its points began at PBEsol's, and it had no search of its own for other sites or paths.", "search": "The learned potential PET-MAD-S v1.6.0 and then PET-OMAD-S v1.0.0, corrected to this case's 118 PBEsol points, proposed the structures. From 9 unlike places it found 8 sites and traced 49 paths between sites, and 6 exchanges with one surface atom, of which DFT followed the lowest if it came within about 0.6 eV of the hops. Every energy here is DFT's, but which sites a saddle joins, and the stability of each point in other directions, rest on that corrected potential.", "left_out": "The energies have no zero-point or thermal part, and no spin–orbit coupling. The cell is neutral, and the surface has no defects but those named."}, "known_errors": ["No measurement on a strained, capped, alloyed or partly covered metal was compared. Against 87 measured barriers on flat faces, mostly of metals, r²SCAN+rVV10's median error is 26% (0.08 eV), more often too high than too low, which misses our mark of 20%. Between cases that share an adatom or a substrate and differ by over 0.1 eV, it has the right order in 169 of 186 pairs, with a mean error of 47% of the mean difference. The measurements have errors too, and those of different laboratories sometimes differ severalfold. On the 67 that all three have, the median errors are 25% in r²SCAN+rVV10, 26% in PBEsol and 19% in RPBE.", "Against 26 measured adsorption energies of metal atoms, nearly all on metals, r²SCAN+rVV10's median error is 26% (0.53 eV; always guessing the measured median gives 15%), and it binds too strongly in 21. That misses our mark of 10%.", "A harder search from other starts, begun on another potential, was made for 24 random cases of this sort. It changed none of 31 barriers by over 0.03 eV, and 2 more had a value in only one of the searches. Rearranged structures are only met by chance, and it met one over 0.1 eV below the usual search's lowest in 1 of those cases. In one its lowest site was 1.6 eV (20%) higher.", "In 15 random cases on flat metals, two more layers with a finer k-mesh and more vacuum changed barriers by a mean of 0.01 eV (2% of their mean size) and at most 0.03 eV, and adsorption energies by a mean of 0.04 eV (1% or less of their mean size) and at most 0.14 eV. In 1 case the larger cell gave no barrier. In one more the two cells' lowest sites were unlike structures, 2.8 eV apart.", "In 11 random cases on flat metals, a wider cell changed barriers by a mean of 0.01 eV (3% of their mean size) and at most 0.07 eV, and adsorption energies by a mean of 0.04 eV (1% of their mean size) and at most 0.11 eV. In one more the two cells' lowest sites were unlike structures, 1.1 eV apart."], "meanings": "An adsorption energy is from the clean slab and the free atom, and is negative where the atom binds. A barrier for hopping is the highest saddle on the lowest route that was found from the adatom's lowest site to a copy of it, less that site's energy. A structure counts as rearranged, and not as a site, if an atom of the slab has left its place, or if the adatom lies over 2 Å below where it would touch the slab from above (by covalent radii). In an exchange the adatom takes a surface atom's place, and that atom becomes the adatom. Its barrier also counts from the lowest site.", "doubts": ["Some of these results are doubtful; see the notes after them."], "energies_eV": {"barrier for exchange with a surface atom": {"PBEsol": 0.221, "r²SCAN+rVV10": 0.284, "RPBE": 0.22}, "adsorption energy": {"PBEsol": -7.072, "r²SCAN+rVV10": -6.082, "RPBE": -5.717}, "adsorption energy in the rearranged structure": {"PBEsol": -8.492}}, "not_found": ["PBEsol has no barrier for hopping in the easiest direction, as it didn't converge on a saddle at the top of the path.", "The energy after an exchange from the adatom's lowest site isn't given in PBEsol, as a structure that it uses has a whole endless row of the surface slid along, which only so small a cell allows."], "agreement_between_methods": ["The adsorption energy spans 1.355 eV among these 3 methods, or 22% of their mean size.", "They agree on the sign of each energy that more than one of them gives."], "routes_in_PBEsol": {"barrier for exchange with a surface atom": "On the corrected potential the Cu atom that is pushed out ends 2.7 Å from where the adatom was."}, "sites_and_saddles_in_PBEsol": {"lowest site": {"nearest_neighbours_A": "1 W at 2.26, 1 Cu at 2.43, 1 Cu at 2.45", "height_over_the_clean_slab's_outermost_atom_A": 1.37, "most_displaced_atom_of_the_slab": "Cu, by 1.36 Å, with its neighbours 3 Cu at 2.51, 1 Cu at 2.56, 1 Cu at 2.60, 1 W at 2.66, 1 W at 2.70, 1 Cu at 2.73 Å", "adatom's_Bader_charge_e": 0.2, "adatom's_Hirshfeld_moment_muB_along_the_top_layer's": 0.0, "atoms_around_the_adatom_A": "W 0.00 0.00 0.00; W -1.29 1.30 -1.32; Cu 1.36 1.42 -1.42; Cu -1.27 -1.55 -1.40; Cu 1.32 -1.65 -1.38; Cu 0.02 -0.16 -3.12; Cu -0.04 3.65 -1.12; Cu 2.50 -0.15 -3.19; Cu -2.52 -0.14 -3.19; Cu 0.01 2.38 -3.32"}, "saddle of the exchange": {"energy_over_the_lowest_site_eV": 0.221, "nearest_neighbours_A": "1 W at 2.30, 1 Cu at 2.35, 1 Cu at 2.43, 1 Cu at 2.49", "height_over_the_clean_slab's_outermost_atom_A": 0.77, "most_displaced_atom_of_the_slab": "Cu, by 1.50 Å, with its neighbours 1 Cu at 2.34, 1 Cu at 2.35, 1 Cu at 2.37, 1 Cu at 2.56, 1 Cu at 2.57, 1 W at 2.59, 1 W at 2.62 Å", "adatom's_Bader_charge_e": 0.28, "adatom's_Hirshfeld_moment_muB_along_the_top_layer's": 0.0, "adatom's_rough_share_of_the_motion_along_the_path": 0.48, "atoms_around_the_adatom_A": "W 0.00 0.00 0.00; W -1.77 -1.31 -0.68; Cu 0.81 -2.02 -0.86; Cu 0.67 2.25 -0.61; Cu -1.89 1.42 -0.79; Cu -0.62 0.06 -2.58; Cu 1.82 -0.05 -2.51; Cu 3.04 1.24 -0.87; W 3.24 -1.43 -0.80; Cu -0.59 -2.50 -2.75; Cu -0.61 2.59 -2.68; Cu -0.79 -3.74 -0.51; Cu -3.14 0.01 -2.58; Cu 1.91 2.54 -2.68"}, "end of the exchange": {"energy_over_the_lowest_site_eV": -1.135, "nearest_neighbours_A": "1 Cu at 2.47, 1 W at 2.47, 1 Cu at 2.48, 1 Cu at 2.50, 1 W at 2.51, 1 Cu at 2.52", "height_over_the_clean_slab's_outermost_atom_A": 0.01, "most_displaced_atom_of_the_slab": "Cu, by 2.35 Å, with its neighbours 1 Cu at 2.35, 1 W at 2.47, 1 Cu at 2.57, 1 W at 2.71 Å", "adatom's_Bader_charge_e": 0.39, "adatom's_Hirshfeld_moment_muB_along_the_top_layer's": 0.0, "change_in_the_work_function_eV": 0.0, "atoms_around_the_adatom_A": "W 0.00 0.00 0.00; Cu -1.42 -1.02 1.74; W 2.28 0.97 0.01; Cu 1.23 -0.35 -2.12; Cu -1.36 -0.36 -2.07; W -2.34 0.90 0.08; Cu -0.06 2.51 0.28; Cu -0.08 -2.69 0.31; Cu 2.27 -1.56 -0.11; Cu -2.60 -1.61 -0.21; Cu 1.16 2.16 -1.94; Cu -1.30 2.14 -1.92; Cu 1.13 -2.83 -1.95; Cu -1.32 -2.86 -1.95; Cu -0.08 0.94 -3.76; Cu -0.09 -1.61 -3.77; Cu 3.69 -0.31 -1.85; Cu 2.26 3.51 -0.12"}, "other site 1": {"energy_over_the_lowest_site_eV": 0.0, "nearest_neighbours_A": "1 W at 2.26, 1 Cu at 2.43, 1 Cu at 2.44", "height_over_the_clean_slab's_outermost_atom_A": 1.36, "most_displaced_atom_of_the_slab": "Cu, by 1.33 Å, with its neighbours 1 Cu at 2.47, 1 Cu at 2.50, 1 Cu at 2.52, 1 Cu at 2.55, 1 Cu at 2.57, 1 Cu at 2.60, 1 W at 2.65, 1 W at 2.68 Å", "adatom's_Bader_charge_e": 0.2, "adatom's_Hirshfeld_moment_muB_along_the_top_layer's": 0.0, "atoms_around_the_adatom_A": "W 0.00 0.00 0.00; W 1.29 -1.30 -1.32; Cu -1.35 -1.43 -1.41; Cu 1.28 1.54 -1.40; Cu -1.31 1.65 -1.37; Cu -0.02 0.15 -3.11; Cu 0.04 -3.66 -1.12; Cu -2.50 0.14 -3.18; Cu 2.53 0.13 -3.19; Cu -0.01 -2.38 -3.31"}, "other site 2": {"energy_over_the_lowest_site_eV": 0.767, "nearest_neighbours_A": "1 W at 2.24, 1 Cu at 2.39, 1 Cu at 2.41", "height_over_the_clean_slab's_outermost_atom_A": 1.66, "most_displaced_atom_of_the_slab": "Cu, by 1.13 Å, with its neighbours 1 Cu at 2.50, 1 Cu at 2.51, 1 Cu at 2.52, 1 Cu at 2.54, 2 W at 2.61, 1 Cu at 2.71, 1 Cu at 2.76 Å", "adatom's_Bader_charge_e": 0.19, "adatom's_Hirshfeld_moment_muB_along_the_top_layer's": 0.0, "atoms_around_the_adatom_A": "W 0.00 0.00 0.00; W -1.44 0.73 -1.54; Cu 1.18 1.02 -1.81; Cu -0.48 -1.85 -1.46; Cu 2.09 -1.48 -1.38; Cu -0.16 -0.36 -3.55; Cu -2.93 -1.62 -1.42; W 3.60 0.81 -1.73; Cu -1.43 3.41 -1.79; Cu 1.07 3.58 -1.76; Cu -0.19 2.18 -3.53"}, "rearranged structure": {"energy_over_the_lowest_site_eV": -1.421, "nearest_neighbours_A": "2 W at 2.43, 1 Cu at 2.60", "height_over_the_clean_slab's_outermost_atom_A": 0.03, "most_displaced_atom_of_the_slab": "Cu, by 2.52 Å, with its neighbours 1 Cu at 2.38, 1 Cu at 2.45, 1 Cu at 2.51, 1 Cu at 2.52, 1 Cu at 2.56, 1 Cu at 2.57, 1 Cu at 2.59, 1 W at 2.60, 1 Cu at 2.79 Å", "adatom's_Bader_charge_e": 0.22, "adatom's_Hirshfeld_moment_muB_along_the_top_layer's": 0.0, "atoms_around_the_adatom_A": "W 0.00 0.00 0.00; W -2.42 0.13 -0.05; W 2.43 0.16 -0.06; Cu -0.09 -2.60 -0.09; Cu 1.24 -1.34 -1.91; Cu 1.24 1.21 -2.02; Cu -1.26 1.21 -2.01; Cu -1.28 -1.34 -1.92; Cu 1.26 2.46 0.22; Cu -1.27 2.46 0.22; Cu 2.47 -2.52 -0.09; Cu -2.54 -2.59 -0.15; Cu -0.01 -0.10 -3.75"}}, "clean_surface": {"work_function_eV": {"PBEsol": 4.61, "r²SCAN+rVV10": 4.69, "RPBE": 4.44}, "top_layer's_d_band_centre_from_the_Fermi_level_eV": {"PBEsol": {"Cu": -2.6, "W": -0.45}}, "largest_Hirshfeld_moment_of_an_atom_muB": {"PBEsol": 0.4, "r²SCAN+rVV10": 1.76, "RPBE": 1.66}}, "free_atom": {"moment_muB": {"PBEsol": 6.0, "r²SCAN+rVV10": 6.0, "RPBE": 6.0}, "note": "Each is that method's lowest state, while the real atom has 4 unpaired electrons (by ASE's table)."}, "notes_on_the_results": {"doubts": ["PBEsol converged on a lower minimum than the one given, which the search's last paths don't include, so it may have missed a lower site.", "The search met a structure in which the atom has gone beneath the surface, or displaced or reacted with its atoms, and which is 1.42 eV lower in PBEsol. So any barriers are those of a metastable adatom, and the barrier to that structure, which wasn't calculated, may be lower.", "In PBEsol a path between sites that is lower than the hop leads down into a rearranged structure, on the corrected potential. It wasn't counted as a hop, so the atom may well sink or react before it hops, and no rates are given.", "At the rearranged structure an atom far from the adatom has moved by 1.3 Å, so its energy probably depends on the cell's size."]}, "run_times": ["r²SCAN+rVV10 relaxation of a bulk metal in the DFT code (1 atoms): 8 s on 8 vCPUs (AMD EPYC).", "r²SCAN+rVV10 relaxation of a clean slab (80 atoms): 1,097 s on 16 vCPUs (AMD EPYC).", "PBEsol relaxation of a bulk metal in the DFT code (1 atoms): 7 s on 8 vCPUs (AMD EPYC).", "PBEsol relaxation of a clean slab, 2 runs (80 atoms): 72 to 1,019 s each on 16 vCPUs (AMD EPYC).", "search for sites and paths on the learned potential PET-MAD-S v1.6.0 (81 atoms): 3,426 s on 8 vCPUs (AMD EPYC).", "PBEsol single points that steer the search in the DFT code, 24 runs (81 atoms): 16 to 71 s each on one H100.", "search for sites and paths on the learned potential PET-OMAD-S v1.0.0, corrected to the DFT points so far, 10 runs (81 atoms): 696 to 1,624 s each on 16 vCPUs (AMD EPYC, Intel Xeon).", "PBEsol points that settle a minimum, and its search for lower states, in the DFT code, 8 runs (81 atoms): 39 to 88 s each on one H100.", "PBEsol points that settle a saddle, and its search for lower states, in the DFT code, 8 runs (81 atoms): 38 to 162 s each on one H100.", "PBEsol single point of a clean slab, with the search for lower states, in the DFT code (80 atoms): 892 s on 16 vCPUs (AMD EPYC).", "PBEsol states of a free atom in the DFT code (1 atoms): 13 s on 8 vCPUs (AMD EPYC).", "r²SCAN+rVV10 single point of a clean slab, with the search for lower states, in the DFT code (80 atoms): 1,216 s on 16 vCPUs (AMD EPYC).", "r²SCAN+rVV10 states of a free atom in the DFT code (1 atoms): 31 s on 8 vCPUs (AMD EPYC).", "r²SCAN+rVV10 points that settle a saddle, and its search for lower states, in the DFT code (81 atoms): 86 s on one H100.", "r²SCAN+rVV10 points that settle a minimum, and its search for lower states, in the DFT code (81 atoms): 81 s on one H100.", "RPBE relaxation of a bulk metal in the DFT code (1 atoms): 6 s on 8 vCPUs (AMD EPYC).", "RPBE relaxation of a clean slab, 2 runs (80 atoms): 41 to 694 s each on 16 vCPUs (AMD EPYC).", "RPBE single point of a clean slab, with the search for lower states, in the DFT code (80 atoms): 977 s on 16 vCPUs (AMD EPYC).", "RPBE states of a free atom in the DFT code (1 atoms): 13 s on 8 vCPUs (AMD EPYC).", "RPBE points that settle a saddle, and its search for lower states, in the DFT code (81 atoms): 75 s on one H100.", "RPBE points that settle a minimum, and its search for lower states, in the DFT code (81 atoms): 89 s on one H100.", "PBEsol relaxation of a clean slab (80 atoms): 21 s on one H100.", "PBEsol single point of a clean slab, with the search for lower states, in the DFT code (80 atoms): 58 s on one H100.", "r²SCAN+rVV10 relaxation of a clean slab (80 atoms): 31 s on one H100.", "r²SCAN+rVV10 single point of a clean slab, with the search for lower states, in the DFT code (80 atoms): 69 s on one H100.", "RPBE relaxation of a clean slab (80 atoms): 17 s on one H100.", "RPBE single point of a clean slab, with the search for lower states, in the DFT code (80 atoms): 55 s on one H100."]}